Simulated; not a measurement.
{"material": "perovskite SrTiO₃ with 3 Nd for Sr and 3 Al for Ti in 8 formula units, with its cations in a quasi-random order, stress-free", "wanted": "its permittivity, soft modes and gap, as a capacitor's dielectric", "series": ["perovskite SrTiO₃ with 3 M for Sr and 3 Al for Ti in 8 formula units, with its cations in a quasi-random order, stress-free: M changes", "perovskite SrTiO₃ with n times 1 Nd for Sr and 1 Al for Ti, with its cations in a quasi-random order, stress-free: the share changes", "perovskite ATiO₃ with 3 Nd for A and 3 Al for Ti in 8 formula units, with its cations in a quasi-random order, stress-free: A changes"], "method": "Plane-wave PAW DFT in VASP 6.6.1 (a patched build, r10), at 0 K and without spin, in a neutral periodic cell, Sr₅Nd₃Ti₅Al₃O₂₄. It has a cutoff of 600 eV, mostly the GW potentials, a correction for Pulay stress, and 8 k-points, moved a quarter of a step off Γ. The 4f shell of Nd is held in the core. Its cations' order is the one in that cell whose pair correlations are nearest to a random alloy's. The learned potential PET-MAD searched for distortions from 34 shaken starts, and PBEsol relaxed its lowest 2 minima and went on from the lowest. As the cell repeats, its added Nd and Al atoms form endless sheets of sites under 4 Å apart. Each functional relaxed the atoms and the lattice itself, and went on downhill wherever a vibration at Γ was unstable, alone or with a strain, whose stiffness was taken from the learned potential. So only distortions with this cell's period were tried. Force constants are by central differences: along all 117 directions in PBEsol, and along the soft and polar ones (17 in r²SCAN+rVV10 and 19 in the LDA) in the others, with PBEsol's between the rest. Optical permittivities and Born charges are by perturbation theory, which VASP doesn't have for meta-GGAs. So each permittivity that is labelled r²SCAN+rVV10 has that functional's structure and forces, but PBEsol's optical part and Born charges on that structure. For fields of 1 MV/cm, the atoms are relaxed at fixed strain under the field's forces on their zero-field Born charges, with the symmetry that the field leaves. Gaps are on a finer mesh through Γ. A hybrid's is for the r²SCAN+rVV10 structure, as PBEsol's gap there plus the hybrid's change from it on a coarse mesh. The dielectric-dependent hybrid is PBE0 with its share of exact exchange set to 1 over PBEsol's mean optical permittivity there.", "definitions": "Permittivities are relative and at fixed strain, for one domain with classical ions at 0 K, and have no part from moving walls, hopping defects or carriers. a, b and c are the conventional axes of the ideal perovskite structure, as this cell deforms them. Where it shears them, values along a, b and c are along the three perpendicular directions that lie nearest to them. A mean is a third of the trace. A numerical range is for every force constant being 0.1 eV/Å² stiffer or softer, and a permittivity is given as over a value where a direction that carries a dipole is too flat to resolve. The permittivity between two fields is the change in electric displacement over the change in field, each applied to the relaxed cell. An axis's soft mode is the lowest transverse vibration that gives at least a tenth of the ions' permittivity along it, or else the one that gives most. Where several give about a tenth, a slight change in the forces can change which that is. A negative frequency is an imaginary one. A polar distortion is one that allows a polarisation which the ions on their ideal sites wouldn't, and may be only a dopant's off-centring. Shifts are from the nearest ideal sites, less the anions' mean shift. Their polarisation has no part from the electrons, and includes that of the atoms that move around a dopant or vacancy, which isn't ferroelectricity. Space groups hold within 0.012 Å, and coordinations are Hoppe's effective ones. A cell's framework is the bonds of the cations on Ti's sites, up to 1.3 times each one's mean length. The cell counts as its phase while it keeps most of the ideal framework's bonds, gains few others, and keeps roughly its shape, so it may be tilted, distorted, or rebuilt around a dopant.", "known_errors": ["Against measurements, where the first method is judged by marks that were set beforehand. In these checks alone, a cell with any polar distortion counts as having a 1/ε of 0, since none of the measured crystals is ferroelectric.", "1/ε of titanates and KTaO₃ at room temperature, in r²SCAN+rVV10, PBEsol and the LDA: 5 values are off by a mean 46%, 61% and 32%, or with signs −43%, −61% and −12% (mark 20%). That misses. Scored again afterwards, with each polar cell's own permittivity: 5 values are off by a mean 36%, 42% and 32%, or with signs −33%, −41% and −12%.", "1/ε of rutile, titanates and BaZrO₃ under 50 K, in r²SCAN+rVV10, PBEsol and the LDA: 6 values are off by a mean 32%, 49% and 31%, or with signs −27%, −49% and −2.7% (mark 20%). That misses.", "1/ε between undoped oxides or their axes, in r²SCAN+rVV10, PBEsol and the LDA: 20 changes are off by 23%, 24% and 26% of their mean size (mark 50%); the sign is right in 20, 20 and 20 of 20 (mark 80%). That passes. Scored again afterwards, with each polar cell's own permittivity: 20 changes are off by 24%, 26% and 26% of their mean size; the sign is right in 20, 19 and 20 of 20.", "1/ε with doping or alloying, in rutile, perovskites and MgO, where Al in rutile has only a sign, in r²SCAN+rVV10, PBEsol and the LDA: 7 changes are off by 132%, 122% and 136% of their mean size (mark 50%); the sign is right in 8, 5 and 7 of 10 (mark 80%). That misses. Scored again afterwards, with each polar cell's own permittivity: 7 changes are off by 62%, 72% and 63% of their mean size; the sign is right in 8, 6 and 7 of 10.", "Whether a crystal, alloy or strained film is ferroelectric when cold, in r²SCAN+rVV10, PBEsol and the LDA: it's right in 17, 15 and 17 of 19 (mark 80%). That passes.", "SrTiO₃'s permittivity between ±1 MV/cm at room temperature, from a fit that is probably extrapolated, and which of two directions in rutile a field lowers more, in r²SCAN+rVV10, PBEsol and the LDA: 1 value is off by 39%, 54% and 17%, or with signs 39%, 54% and 17% (mark 30%); the sign is right in 1, 1 and 1 of 1 (mark 100%). That misses.", "Undoped oxides' soft modes at room temperature, in r²SCAN+rVV10, PBEsol and the LDA: 11 values are off by a mean 17%, 27% and 15%, or with signs −14%, −27% and −9% (mark 15%). That misses.", "Undoped oxides' lattice constants at room temperature, in r²SCAN+rVV10, PBEsol and the LDA: 12 values are off by a mean 0.2%, 0.3% and 1.2%, or with signs −0.2%, −0.3% and −1.2% (mark 0.5%). That passes.", "Undoped oxides' optical permittivity, which for the first method is PBEsol's on its structure, in r²SCAN+rVV10, PBEsol and the LDA: 7 values are off by a mean 15%, 16% and 15%, or with signs 15%, 16% and 15% (mark 10%). That misses.", "Undoped oxides' gaps, mostly optical ones, in HSE06, the dielectric-dependent hybrid, r²SCAN+rVV10, PBEsol and the LDA: 18 values are off by a mean 8%, 6%, 29%, 42% and 40%, or with signs −2.6%, 3.0%, −29%, −42% and −40% (mark 10%); 11 changes are off by 38%, 20%, 38%, 48% and 43% of their mean size (mark 50%); the sign is right in 10, 11, 10, 9 and 10 of 11 (mark 80%). That passes.", "Undoped SrTiO₃ is slightly ferroelectric here in r²SCAN+rVV10 and PBEsol, but not in the LDA, so a change that undoes this can raise its permittivity. The real crystal isn't polar even when cold, because of its ions' quantum motion, which is left out here.", "A ferroelectric cell's permittivity is that of one frozen domain. So a dopant or strain that makes it more polar can lower it here, and yet raise it at room temperature, by bringing the Curie point nearer. No such permittivity has a check against measurements.", "A finer k-mesh moved a soft mode's force constant by up to 0.1 eV/Å² in rutile, anatase and SrTiO₃, which is about 3% of a permittivity of 100, and 30% of one of 1,000. Equivalent axes can differ by as much. Four cases were repeated whole on finer meshes, which moved their gaps by under 1%.", "In the first 63 repeats in Quantum ESPRESSO, with other potentials, PBEsol's 1/ε differed by a median 3%. Soft crystals differed more: KTaO₃'s permittivity was about 330 here and 2,500 there, and BaO's 109 and 75.", "A doped cell is one arrangement, and not an average over them. So the arrangement, and the cell's shape, can decide the sign of a change, and of a trend with the share.", "The learned potential slightly favours polar forms. Of the first 135 cells that were searched again from another seed, two ended lower, by 1 and 4 meV per formula unit. "], "doubts": ["Some of these results are doubtful; see the notes after them."], "static_permittivity_along_a_b_c": {"r²SCAN+rVV10": [90.5, 114, 42.8], "PBEsol": [120, 150, 48.0], "LDA": [72.8, 91.7, 40.3]}, "mean_static_permittivity": {"r²SCAN+rVV10": 82.4, "PBEsol": 106, "LDA": 68.3}, "principal_static_permittivities": {"r²SCAN+rVV10": [41.7, 89.9, 116], "PBEsol": [45.8, 120, 152], "LDA": [38.7, 72.7, 93.4]}, "optical_permittivity_along_a_b_c": {"PBEsol on the r²SCAN+rVV10 structure": [5.5, 5.58, 5.46], "PBEsol": [5.48, 5.57, 5.44], "LDA": [5.48, 5.57, 5.44]}, "along b (the most polarisable axis in PBEsol)": {"static_permittivity's_numerical_range": {"r²SCAN+rVV10": [105, 131], "PBEsol": [134, 178], "LDA": [85.6, 103]}, "permittivity_between_fields_of_±1_MV_per_cm": {"r²SCAN+rVV10": 95.1, "PBEsol": 110, "LDA": 83.8}, "polarisation_gained_in_each_field_uC_per_cm2": {"r²SCAN+rVV10": [9.04, 7.62], "PBEsol": [10.7, 8.53], "LDA": [7.87, 6.79]}, "energy_stored_in_each_field_J_per_cm3": {"r²SCAN+rVV10": [4.19, 3.43], "PBEsol": [4.63, 3.7], "LDA": [3.8, 3.18]}}, "soft_mode_along_a_b_c_per_cm": {"r²SCAN+rVV10": [126, 109, 172], "PBEsol": [81, 52, 162], "LDA": [136, 53, 190]}, "its_share_of_the_ions'_permittivity": {"r²SCAN+rVV10": [0.12, 0.33, 0.13], "PBEsol": [0.15, 0.16, 0.11], "LDA": [0.25, 0.1, 0.13]}, "the_cell's_lowest_and_highest_optical_vibration_per_cm": {"PBEsol": [52, 805]}, "gap_eV": {"r²SCAN+rVV10": 2.38, "PBEsol": 2.04, "LDA": 2.04, "HSE06": 3.53, "dielectric-dependent hybrid": 3.65}, "dielectric-dependent_hybrid's_share_of_exact_exchange": 0.181, "space_group": {"r²SCAN+rVV10": "P1, with a polar distortion", "PBEsol": "P1, with a polar distortion", "LDA": "P1, with a polar distortion"}, "a_b_c_A": {"r²SCAN+rVV10": [3.824, 3.828, 3.863], "PBEsol": [3.819, 3.827, 3.857], "LDA": [3.784, 3.791, 3.828]}, "angles_deg": {"r²SCAN+rVV10": [90.2, 89.9, 89.9], "PBEsol": [90.2, 89.9, 89.9], "LDA": [90.3, 89.9, 89.9]}, "volume_per_formula_unit_A3": {"r²SCAN+rVV10": 56.54, "PBEsol": 56.37, "LDA": 54.9}, "mean_polar_shift_of_Ti_along_a_b_c_A": {"r²SCAN+rVV10": [-0.001, -0.003, -0.008], "PBEsol": [0.002, -0.006, -0.005], "LDA": [0.0, -0.004, -0.007]}, "polarisation_of_the_ions'_shifts_by_formal_charges_uC_per_cm2": {"r²SCAN+rVV10": 2.6, "PBEsol": 3.0, "LDA": 2.7}, "mean_angle_at_the_anions_that_join_octahedra_deg": {"r²SCAN+rVV10": 167.7, "PBEsol": 166.3, "LDA": 166.5}, "what_explains_them_in_r²SCAN+rVV10": {"by_element": {"Sr": {"mean_bond_A": 2.687, "shortest_bond_A": 2.506, "coordination": 10.8, "largest_shift_A": 0.13, "mean_PBEsol_born_charge_along_a_b_c_e": [2.57, 2.54, 2.77]}, "Nd": {"mean_bond_A": 2.592, "shortest_bond_A": 2.458, "coordination": 10.2, "largest_shift_A": 0.19, "mean_PBEsol_born_charge_along_a_b_c_e": [4.06, 4.23, 4.04]}, "Ti": {"mean_bond_A": 1.945, "shortest_bond_A": 1.912, "coordination": 6.0, "largest_shift_A": 0.03, "mean_PBEsol_born_charge_along_a_b_c_e": [6.53, 6.7, 5.96]}, "Al": {"mean_bond_A": 1.915, "shortest_bond_A": 1.893, "coordination": 6.0, "largest_shift_A": 0.02, "mean_PBEsol_born_charge_along_a_b_c_e": [3.28, 3.24, 3.89]}, "O": {"largest_shift_A": 0.43, "mean_PBEsol_born_charge_along_a_b_c_e": [-2.81, -2.86, -2.81]}}, "framework's_bonds": {"ideal": 48, "lost": 0, "new": 0}, "valence_edge": {"over_the_mean_potential_at_the_oxygen_cores_eV": 122.22, "elements'_shares": {"O": 0.96}}, "conduction_edge": {"over_the_mean_potential_at_the_oxygen_cores_eV": 124.6, "elements'_shares": {"Ti": 0.96}}}, "changes": {"from": "perovskite SrTiO₃, stress-free", "1000 over the mean static permittivity": {"r²SCAN+rVV10": 10.6, "PBEsol": 6.3, "LDA": 13.1, "methods_agree_on_the_sign": "yes"}, "the permittivity between fields of ±1 MV/cm along the most polarisable axis": {"r²SCAN+rVV10": -143.9, "PBEsol": -157.0, "LDA": -111.2, "methods_agree_on_the_sign": "yes"}, "the gap, in eV": {"r²SCAN+rVV10": 0.0, "PBEsol": -0.08, "LDA": 0.06, "HSE06": 0.04, "dielectric-dependent hybrid": 0.23, "methods_agree_on_the_sign": "no"}}, "r²SCAN+rVV10_structure": {"cell_A": [[7.648, 0.005, 0.004], [0.005, 7.656, -0.012], [0.004, -0.012, 7.725]], "fractional_positions": {"Sr": "0.9960 0.0050 0.9836; 0.9987 0.0020 0.5090; 0.9961 0.4965 0.9882; 0.5029 0.0054 0.9898; 0.5023 0.4986 0.9911", "Nd": "0.9940 0.4868 0.5188; 0.5066 0.0014 0.5170; 0.5049 0.4963 0.5176", "Ti": "0.2498 0.2486 0.2475; 0.2504 0.7506 0.2507; 0.2492 0.7516 0.7523; 0.7503 0.2488 0.2462; 0.7498 0.7502 0.2462", "Al": "0.2491 0.2497 0.7498; 0.7508 0.2488 0.7508; 0.7499 0.7501 0.7501", "O": "0.2570 0.2597 0.9985; 0.9992 0.2982 0.2533; 0.2072 0.9999 0.2424; 0.2451 0.2455 0.5010; 0.0001 0.2456 0.7503; 0.2647 0.0029 0.7511; 0.2342 0.7392 0.0003; 0.0007 0.7031 0.2791; 0.2982 0.5012 0.2658; 0.2788 0.7616 0.4995; 0.9976 0.7532 0.7277; 0.2405 0.4973 0.7287; 0.7436 0.2514 0.9988; 0.5004 0.2039 0.2673; 0.7900 0.0007 0.2537; 0.7536 0.2563 0.5020; 0.4998 0.2609 0.7332; 0.7346 0.9995 0.7424; 0.7657 0.7482 0.9989; 0.5000 0.7970 0.2393; 0.7027 0.5001 0.2576; 0.7236 0.7484 0.5021; 0.5025 0.7359 0.7595; 0.7593 0.5001 0.7388"}}, "notes_on_the_results": {"doubts": ["In r²SCAN+rVV10, PBEsol and the LDA the cell is polar, so its permittivity may be a frozen ferroelectric's, and far from that at room temperature."]}, "run_times": ["a search with the learned potential PET-MAD, 3 runs (20 to 40 atoms): 71 to 299 s each on 16 vCPUs (AMD EPYC).", "PBEsol relaxation in VASP, 3 runs (40 atoms): 380 to 1,127 s each on 32 vCPUs (AMD EPYC, Intel Xeon).", "PBEsol forces on displaced atoms in VASP, 13 runs (40 atoms): 982 to 2,153 s each on 32 vCPUs (AMD EPYC, Intel Xeon).", "r²SCAN+rVV10 relaxation in VASP (40 atoms): 1,094 s on 32 vCPUs (Intel Xeon).", "PBEsol permittivity and Born charges by perturbation theory in VASP, 2 runs (40 atoms): 1,455 to 1,646 s each on 32 vCPUs (AMD EPYC).", "r²SCAN+rVV10 forces on displaced atoms in VASP, 7 runs (40 atoms): 626 to 1,781 s each on 32 vCPUs (AMD EPYC, Intel Xeon).", "r²SCAN+rVV10 relaxation under constant forces in VASP, 4 runs (40 atoms): 568 to 1,487 s each on 32 vCPUs (AMD EPYC, Intel Xeon).", "r²SCAN+rVV10 levels on a fine mesh in VASP (40 atoms): 570 s on 32 vCPUs (Intel Xeon).", "PBEsol relaxation under constant forces in VASP, 2 runs (40 atoms): 354 to 400 s each on 32 vCPUs (AMD EPYC, Intel Xeon).", "PBEsol levels on a fine mesh in VASP, 2 runs (40 atoms): 438 to 484 s each on 32 vCPUs (AMD EPYC).", "LDA relaxation in VASP (40 atoms): 243 s on 32 vCPUs (Intel Xeon).", "LDA forces on displaced atoms in VASP, 4 runs (40 atoms): 239 to 1,015 s each on 32 vCPUs (AMD EPYC).", "LDA permittivity and Born charges by perturbation theory in VASP (40 atoms): 1,797 s on 32 vCPUs (Intel Xeon).", "LDA relaxation under constant forces in VASP, 2 runs (40 atoms): 236 to 354 s each on 32 vCPUs (AMD EPYC, Intel Xeon).", "LDA levels on a fine mesh in VASP (40 atoms): 587 s on 32 vCPUs (AMD EPYC).", "HSE06 single point in VASP, 3 runs (20 to 40 atoms): 289 to 1,237 s each on 32 vCPUs (AMD EPYC).", "dielectric-dependent hybrid single point in VASP (40 atoms): 1,052 s on 32 vCPUs (AMD EPYC).", "PBEsol relaxation in VASP, 4 runs (20 atoms): 75 to 316 s each on 16 vCPUs (AMD EPYC).", "PBEsol forces on displaced atoms in VASP, 4 runs (20 atoms): 328 to 1,289 s each on 16 vCPUs (AMD EPYC).", "r²SCAN+rVV10 relaxation in VASP, 5 runs (20 atoms): 293 to 1,280 s each on 16 vCPUs (AMD EPYC).", "PBEsol permittivity and Born charges by perturbation theory in VASP, 2 runs (20 atoms): 369 to 1,308 s each on 16 vCPUs (AMD EPYC).", "r²SCAN+rVV10 forces on displaced atoms in VASP, 9 runs (20 atoms): 351 to 840 s each on 16 vCPUs (AMD EPYC).", "LDA relaxation in VASP, 3 runs (20 atoms): 202 to 856 s each on 16 vCPUs (AMD EPYC).", "LDA forces on displaced atoms in VASP, 5 runs (20 atoms): 135 to 369 s each on 16 vCPUs (AMD EPYC, Intel Xeon).", "PBEsol levels on a fine mesh in VASP, 2 runs (20 atoms): 79 to 176 s each on 16 vCPUs (AMD EPYC)."]}